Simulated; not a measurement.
{"formula": "YZr2Pb", "space_group": "Cmcm", "property": "relaxed structure and formation energy", "method": {"name": "r²SCAN", "program": "our DFT code", "known_error": "On alloys and other crystals with few anions or none in our tests, it missed measured formation enthalpies by 0.05 eV per atom and volumes by 1.5% on average. Its competing phases and elements may have used any of our builds. Put on one zero, their energies agreed within 0.13 meV per atom in nine of ten, but about one magnetic run in fifty ended in another state."}, "notes": ["A learned potential took the relaxation's first steps, and DFT finished it. No distortion of lower symmetry was looked for, except any that an order of spins or orbitals brings, so the crystal may be unstable against one.", "The values with spin–orbit coupling rest on a further run, with no atom moved. All the others leave it out. In our tests on six compounds, our DFT code and VASP differed by 0.01 eV per atom on average in the coupling's effect on the formation energy.", "The hull is built from a list of measured and predicted phases of these elements, in the same method. Most of those were relaxed by a learned potential and then loosely by DFT, which in a few left the potential's cell as it was.", "In our tests the cohesive energies of 22 transition metals missed by 0.4 eV per atom on average, and a compound carries its elements' errors in proportion.", "Without spin–orbit coupling, which lowers free atoms of Tl, Pb, Bi and Po, the cohesive energy is too high.", "The states at the Fermi level are averaged over about 0.1 eV.", "A label such as Zr1 counts that element's sites, in the structure's order.", "The formation energy is relative to hcp Y (ferromagnetic in r²SCAN, unlike the real metal; the moments lower that metal by about 40 meV per Y atom), ω-Zr (lower in r²SCAN than its usual form) and fcc Pb.", "Our list of phases has no other structure of this formula, so none was compared."], "structure": {"cell": {"a": 4.41, "b": 21.51, "c": 4.427}, "sites": [["Y", "4c", 0, 0.1893, 0.25], ["Zr", "4c", 0, 0.5516, 0.25], ["Zr", "4c", 0, 0.9468, 0.25], ["Pb", "4c", 0, 0.3382, 0.25]], "relaxed_in": "r²SCAN", "before_relaxation": {"source": "a guess, made by putting other elements into another crystal's structure, and relaxing or resizing it with learned potentials", "space_group": "Cmcm", "cell": {"a": 4.406, "b": 21.658, "c": 4.414}, "sites": [["Y", "4c", 0, 0.1897, 0.25], ["Zr", "4c", 0, 0.5532, 0.25], ["Zr", "4c", 0, 0.9473, 0.25], ["Pb", "4c", 0, 0.3383, 0.25]]}}, "values": {"formation_energy_eV_per_atom": -0.446, "energy_above_hull_meV_per_atom": 0, "cohesive_energy_eV_per_atom": 5.03, "band_gap_eV": 0.0, "states_at_fermi_level_per_eV_per_atom": 0.45, "unenhanced_sommerfeld_coefficient_mJ_per_K2_per_mol_of_atoms": 1.05, "density_g_per_cm3": 7.57, "volume_Å3_per_atom": 26.24, "magnetic_order": "none", "formation_energy_with_spin_orbit_eV_per_atom": -0.46, "band_gap_with_spin_orbit_eV": 0.0, "states_at_fermi_level_with_spin_orbit_per_eV_per_atom": 0.45, "dimensions_of_bonding": 3, "is_polar": false, "nearest_neighbours_Å": {"Zr–Zr": 3.12, "Y–Pb": 3.18}, "neighbours": {"Y": "5 Pb (4 at 3.18 and 1 at 3.20 Å) and 4 Zr (2 at 3.67 and 2 at 3.69 Å)", "Zr1": "8 Zr (4 at 3.12, 2 at 3.13 and 2 at 3.15 Å), 2 Pb at 3.24 Å and 2 Y at 3.69 Å [cuboctahedron]", "Zr2": "8 Zr (4 at 3.12, 2 at 3.15 and 2 at 3.18 Å), 2 Pb at 3.21 Å and 2 Y at 3.67 Å [cuboctahedron]", "Pb": "5 Y (4 at 3.18 and 1 at 3.20 Å) and 4 Zr (2 at 3.21 and 2 at 3.24 Å)"}, "lowest_mixture_of_other_formulas": [{"formula": "YZrPb", "space_group": "P4/nmm", "share_of_atoms": 0.75, "formation_energy_eV_per_atom": -0.565, "structure_is_from": "OQMD"}, {"formula": "Zr", "share_of_atoms": 0.25}], "energy_above_that_mixture_meV_per_atom": -22}, "notes_on_the_results": {"notes": ["The relaxed crystal is itself among the listed phases, one built by analogy with a form of ThZr₂Pb.", "No lower state came from starting with parallel or opposed spins."]}, "run_times": {"relaxation_and_ground_state": ["The learned potential PET-MAD, first guess at the structure, which DFT may not use (8 atoms): 13 s on 4 vCPUs (AMD EPYC).", "Our DFT code, r²SCAN single point, 7 runs (8 atoms): from 17 s (160 k-points, light settings) to 47 s (160 k-points, spin-polarised, light settings) on 4 vCPUs (Intel Xeon), summing to 3.5 min.", "Our DFT code, r²SCAN single point, 4 runs (16 atoms, 80 k-points, spin-polarised, light settings): 10 to 30 s each on 16 vCPUs, summing to 80 s.", "Our DFT code, r²SCAN relaxation (8 atoms, 243 k-points, 5 steps): 15 s on 16 vCPUs (Intel Xeon).", "Our DFT code, r²SCAN single point with band energies (8 atoms, 280 k-points, bands at 214 k-points): 10 s on 16 vCPUs (Intel Xeon).", "Our DFT code, r²SCAN single point with density of states (8 atoms, 100 k-points, 800-point k-mesh for the density of states): 13 s on 16 vCPUs (Intel Xeon).", "Our DFT code, r²SCAN+SOC single point with density of states (8 atoms, 100 k-points, 800-point k-mesh for the density of states): 55 s on 16 vCPUs (Intel Xeon).", "Together these used 61 vCPU-minutes."]}}